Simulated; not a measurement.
{"molecule": "B(SiH3)2", "what": "The cross section and rate for the ionisation of bis(silyl)boron by electrons, with its polarisability, in the gas", "formula": "H6BSi2", "ligands": {"SiH3": "silyl"}, "about": "Each species is calculated as one molecule in vacuum, in its lowest form found. Molecules are chosen to fill series, and some have never been made.", "series": ["The ions of M(SiH3)2, in the gas", "The ions of BX2, in the gas", "The ions of B(SiH3)ₙ, in the gas"], "method": {"structure": "The lowest form found of the neutral, a doublet, from starts that the learned potential OrbMol-v2 proposed. It was relaxed in ωB97X-D3(BJ), in PySCF.", "cross_section": "The binary-encounter-Bethe (BEB) model of Kim and Rudd (Phys. Rev. A 50, 3954), a formula with no fitted constant, on the binding and kinetic energies of Hartree–Fock orbitals from PySCF 2.15.1. Those are in def2-TZVP. The level with the largest share (100%) of the orbital that ωB97X-D3(BJ)'s ion lacks is moved to ωB97M-V's vertical ionisation energy, as is any that lies above that, and the others keep Hartree–Fock's energies, which are often too deep. The rates depend strongly on those levels, so they're rougher than the peak. It's the total over all the ions that a collision gives, but leaves out excitation followed by autoionisation. Orbitals of like energies are listed together. Atoms beyond Ne have that basis uncontracted, and SBKJC core potentials, after Huo and Kim (Chem. Phys. Lett. 319, 576). Ionisation from those cores is left out.", "on_G₀W₀'s_levels": "The same sum, on ωB97X-D3(BJ)'s orbitals in that basis, with their binding energies from PySCF's G₀W₀ (density-fitted, by analytic continuation), and with no level moved. Each estimates a band of the photoelectron spectrum, without spin–orbit coupling, though beyond about 20 eV a real band often breaks up into satellites. Levels that DFT puts deeper than 40 eV only keep DFT's energies, and are marked so. A level's make-up is Löwdin's, in the free atoms' orbitals. Each spin has levels of its own, which only roughly stand for the ion's multiplets.", "dipole_and_polarisability": "ωB97M-V without its VV10 term, in PySCF, with all electrons in x2c-TZVPPall and diffuse functions. The polarisability is the electronic part alone, from the dipole in small static fields."}, "checks_against_measurements": ["On 13 measured peak cross sections of main-group molecules (etchants, CO2 and halides of Si, Ga, Ge and Sn), BEB on Hartree–Fock's levels is off by a mean of 1.54 Å² (20.6%), and it misses the limits that were set beforehand (20% in values, 50% in their differences, and 85% of those with the right sign). Its mean signed error is -9.8%, and its largest is 3.71 Å². Its differences between related molecules are 38% off, and 10 of the 11 that are clearly not zero have the right sign. On those 13, BEB on G₀W₀'s levels is off by 22.7%, and misses the limits too. On 7 more (alcohols, oxides of nitrogen and C2H2), which are too few to judge, the two are off by 12.5% and 20.6%, or 16.1% and 19.5% with a rough value for SiMe4.", "The rates, and the cross sections away from the peak, aren't checked.", "On 240 measured photoelectron bands up to 20 eV, of 50 small closed-shell molecules with no metal (matched in order), G₀W₀ is off by a mean of 0.24 eV (1.6%) and at most 1.0 eV, which passes the limit of 3% that was set beforehand. On 58 measured first bands of closed shells, many with heavy atoms, G₀W₀ is off by a mean of 0.15 eV (1.3%) and at most 0.5 eV, which passes the limit of 3% that was set beforehand. Radicals' aren't checked.", "On 16 measured polarisabilities (of hydrides, halides, three metallocenes and OsO4), ωB97M-V is off by a mean of 0.31 Å³ (3.6%), which passes the limit of 6% that was set beforehand, as do its trends. It had no case like this one, so this counts as unchecked."], "vertical_ionisation_energy_eV": {"ωB97M-V": 7.49, "PBE0-D3(BJ)": 7.61, "r²SCAN-D4": 7.65, "B2GP-PLYP-D3(BJ)": 7.52, "CCSD(T)": 7.53}, "Hartree–Fock_orbitals_[binding_eV,kinetic_eV,electrons]": [[8.5, 19.6, 1, "moved to the ionisation energy"], [11.4, 18.9, 1], [11.7, 19.1, 1], [13.1, 14.5, 5], [13.4, 14.0, 3], [14.4, 20.9, 1], [15.8, 20.2, 1], [19.7, 9.2, 2], [20.3, 10.8, 1], [20.9, 13.1, 1], [207.6, 296.8, 2]], "BEB_cross_section_Å²": {"8 eV": 0.0889, "10 eV": 0.447, "12 eV": 0.807, "15 eV": 2.21, "20 eV": 5.05, "30 eV": 8.78, "50 eV": 11.0, "70 eV": 11.0, "100 eV": 10.2, "200 eV": 7.47, "500 eV": 4.12, "1000 eV": 2.44}, "its_peak": {"eV": 59, "Å²": 11.1}, "BEB_rate_coefficient_for_Maxwellian_electrons_m³_per_s": {"kT = 2 eV": {"value": 5.6e-16, "with_the_methods'_highest_and_lowest_ionisation_energies": [5.1e-16, 5.6e-16]}, "kT = 3 eV": {"value": 3.4e-15, "with_the_methods'_highest_and_lowest_ionisation_energies": [3.3e-15, 3.4e-15]}, "kT = 5 eV": {"value": 1.9e-14, "with_the_methods'_highest_and_lowest_ionisation_energies": [1.9e-14, 1.9e-14]}, "kT = 10 eV": {"value": 8.9e-14, "with_the_methods'_highest_and_lowest_ionisation_energies": [8.8e-14, 8.9e-14]}}, "on_G₀W₀'s_levels": {"G₀W₀_levels_[binding_eV,kinetic_eV,electrons,make-up]": [[7.8, 20.1, 1, "79% B 2p"], [10.9, 18.9, 1, "39% B 2p, 38% Si 3p"], [11.2, 19.0, 1, "39% B 2p, 37% Si 3p"], [12.6, 14.5, 5, "58% H 1s, 38% Si 3p"], [12.9, 14.0, 3, "53% H 1s, 38% Si 3p"], [13.9, 21.6, 1, "39% Si 3p, 35% B 2s"], [14.6, 21.2, 1, "35% Si 3p, 33% B 2s"], [18.1, 9.2, 2, "44% Si 3s, 34% H 1s"], [18.6, 11.2, 1, "49% Si 3s, 30% H 1s"], [18.9, 12.5, 1, "46% Si 3s, 26% H 1s"], [187.5, 296.4, 2, "100% B 1s", "DFT's"]], "BEB_cross_section_Å²": {"8 eV": 0.0284, "10 eV": 0.349, "12 eV": 0.758, "15 eV": 2.5, "20 eV": 5.65, "30 eV": 9.59, "50 eV": 11.8, "70 eV": 11.7, "100 eV": 10.8, "200 eV": 7.88, "500 eV": 4.33, "1000 eV": 2.56}, "its_peak": {"eV": 58, "Å²": 11.9}, "BEB_rate_coefficient_for_Maxwellian_electrons_m³_per_s": {"kT = 2 eV": 5.2e-16, "kT = 3 eV": 3.6e-15, "kT = 5 eV": 2.1e-14, "kT = 10 eV": 9.8e-14}, "agreement": "Its first level, at 7.81 eV, is 4% above ωB97M-V's vertical ionisation energy. Its peak is 7% above that on Hartree–Fock's levels, and its rate at kT = 3 eV is 3% above theirs."}, "in_ωB97M-V": {"dipole_moment_D": 0.01, "mean_polarisability_Å³": 11.7}, "atoms_in_ωB97X-D3(BJ)_Å": "B 0.000 0.000 0.000; Si 1.531 -0.754 -0.974; H 2.709 -0.154 -0.289; H 1.631 -2.235 -0.889; H 1.571 -0.380 -2.412; Si -1.530 0.716 1.005; H -1.634 2.198 0.964; H -1.563 0.299 2.432; H -2.708 0.131 0.307", "run_times": ["ωB97X-D3(BJ) relaxations of a neutral species, with its vibrations, and its single points in four functionals and with spin–orbit coupling, and its ions at that structure, its Hartree–Fock orbitals and its dipole in small fields, in PySCF (9 atoms): 272 s on 4 vCPUs (AMD EPYC).", "ωB97X-D3(BJ) single points of a neutral and its cation, with the neutral's Hartree–Fock orbitals and G0W0 levels, in PySCF (9 atoms): 39 s on 4 vCPUs (AMD EPYC)."]}